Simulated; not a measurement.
{"formula": "Cu2S2O7", "space_group": "C2/c", "property": "spin–orbit splittings at the band edges", "method": {"name": "r²SCAN with spin–orbit coupling", "program": "dft", "known_error": "In our tests on 11 semiconductors with no atom heavier than tellurium, r²SCAN's split-off energies were typically 5% under the measured ones (in Carrier and Wei, arXiv:cond-mat/0403409), while its gaps are usually too narrow, and its spin splittings have had only one test against measurement (Sakano et al., arXiv:1205.3005)."}, "notes": ["The bands, and so the gap, were made self-consistent with spin–orbit coupling, with no atom moved.", "The crystal has an inversion, which with time reversal keeps every level twofold, so no band's spins are split.", "Coordinates of k are in the reciprocal axes of the conventional cell.", "The remaining notes are on the crystal's structure and ground state.", "r²SCAN binds monovalent Cu in oxides too weakly against divalent Cu and the metal, by about 0.1 eV for each Cu atom in our test against measurement. So it makes Cu₂O unstable against CuO and Cu, though the real one is stable.", "r²SCAN puts Cu's and Ag's filled d levels too high, so such a compound's gap is typically 0.8 to 1.5 eV too narrow, and can close."], "structure": {"cell": {"a": 7.042, "b": 8.604, "c": 10.582, "beta": 111.82}, "sites": [["Cu", "8f", 0.1925, 0.0451, 0.0171], ["S", "8f", 0.2231, 0.183, 0.2984], ["O", "4e", 0, 0.2705, 0.25], ["O", "8f", 0.1453, 0.2093, 0.6052], ["O", "8f", 0.1982, 0.0311, 0.3519], ["O", "8f", 0.2358, 0.3314, 0.8262]], "relaxed_in": "r²SCAN", "starting_structure": "a calculated one from the Alexandria database"}, "values": {"r²SCAN_gap_without_the_coupling_eV": 2.23, "r²SCAN_gap_with_the_coupling_eV": 2.22, "valence_top_at": "near k = (0.01, 0.81, −0.01)", "conduction_bottom_at": "Γ", "valence_spin_splitting_meV": 0, "valence_spin_splitting_coefficient_α_eV_Å": 0, "conduction_spin_splitting_meV": 0, "conduction_spin_splitting_coefficient_α_eV_Å": 0}, "ground_state": {"method": "r²SCAN", "program": "dft", "energy_above_hull_meV_per_atom": 159, "magnetic_order": "none"}, "notes_on_the_results": {"notes": ["Without the coupling, neither edge is a threefold level that lies clear of the other bands, so no split-off energy is given.", "The remaining notes are on the crystal's structure and ground state.", "Another structure of this formula, one built by analogy with a form of Ag₂S₂O₇, in space group P-1, lies 12 meV per atom below the crystal."]}, "run_times": {"this_property": ["r²SCAN+SOC single point with band energies (22 atoms, 45 k-points, with a search for the band edges over many further k-points): 26 s on 16 vCPUs (AMD EPYC)."]}}